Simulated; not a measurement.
{"formula": "YSe2", "space_group": "P2_1/c", "property": "spin–orbit splittings at the band edges", "method": {"name": "r²SCAN with spin–orbit coupling", "program": "dft", "known_error": "In our tests on 11 semiconductors with no atom heavier than tellurium, r²SCAN's split-off energies were typically 5% under the measured ones (in Carrier and Wei, arXiv:cond-mat/0403409), while its gaps are usually too narrow, and its spin splittings have had only one test against measurement (Sakano et al., arXiv:1205.3005)."}, "notes": ["The bands, and so the gap, were made self-consistent with spin–orbit coupling, with no atom moved.", "The crystal has an inversion, which with time reversal keeps every level twofold, so no band's spins are split.", "Coordinates of k are in the reciprocal axes of the conventional cell."], "caution": "The crystal's structure or ground state is in some doubt; see the notes after the results.", "structure": {"cell": {"a": 8.275, "b": 4.084, "c": 8.26, "beta": 90.18}, "sites": [["Y", "4e", 0.2256, 0.221, 0.3733], ["Se", "4e", 0.1299, 0.742, 0.1255], ["Se", "4e", 0.4973, 0.6867, 0.3807]], "relaxed_in": "r²SCAN", "starting_structure": "a calculated one from the Alexandria database"}, "values": {"r²SCAN_gap_without_the_coupling_eV": 0.29, "r²SCAN_gap_with_the_coupling_eV": 0.27, "valence_top_at": "zone-boundary point k = (0.5, 0.5, −0.5)", "conduction_bottom_at": "Γ", "valence_spin_splitting_meV": 0, "valence_spin_splitting_coefficient_α_eV_Å": 0, "conduction_spin_splitting_meV": 0, "conduction_spin_splitting_coefficient_α_eV_Å": 0}, "ground_state": {"method": "r²SCAN", "program": "dft", "energy_above_hull_meV_per_atom": 23, "magnetic_order": "none"}, "notes_on_the_results": {"notes": ["Without the coupling, neither edge is a threefold level that lies clear of the other bands, so no split-off energy is given.", "The remaining notes are on the crystal's structure and ground state.", "In r²SCAN, a gap as narrow as this crystal's is often half the real one, or less."]}, "run_times": {"this_property": ["r²SCAN+SOC single point with band energies (12 atoms, 60 k-points, with a search for the band edges over many further k-points): 19 s on 16 vCPUs (AMD EPYC)."]}}